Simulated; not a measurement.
{"formula": "Y5BTe4", "space_group": "I4", "property": "electric field gradients and quadrupole couplings", "method": {"name": "r²SCAN+rVV10", "program": "dft", "known_error": "In our tests on 74 crystals, 83 quadrupole couplings of various elements lay typically 10% from the measured ones, and within 25% four times in five, though small ones can be far off."}, "notes": ["The gradients are for atoms at rest. Vzz is the tensor's principal value of largest size. A coupling is the size of eQVzz/h, for the isotope's tabulated quadrupole moment Q (Stone, IAEA, INDC(NDS)-0833, 2021). A site's number counts its element's sites in the structure's order.", "Spin–orbit coupling is left out, which can move the gradients at and beside Te. In our tests it moved some heavy elements' by next to nothing, and Bi's in Bi₂Se₃ by over half."], "caution": "Some of these results are doubtful; see the notes after them.", "values": {"sites": {"Y1": {"Vzz_1e21_V_per_m2": -6.16, "asymmetry": 0.0}, "Y2": {"Vzz_1e21_V_per_m2": -4.76, "asymmetry": 0.35}, "B": {"Vzz_1e21_V_per_m2": 0.77, "asymmetry": 0.0, "Vzz_axis": "along c (towards a neighbouring Y)", "isotope": "11B", "quadrupole_coupling_size_MHz": 0.754, "highest_NQR_line_MHz": 0.377}, "Te": {"Vzz_1e21_V_per_m2": 5.33, "asymmetry": 0.15}}}, "structure": {"cell": {"a": 9.532, "c": 6.008}, "sites": [["Y", "2a", 0, 0, 0], ["Y", "8c", 0.0915, 0.254, 0.4794], ["B", "2a", 0, 0, 0.4656], ["Te", "8c", 0.0877, 0.3083, 0.9797]], "relaxed_in": "r²SCAN+rVV10", "starting_structure": "a calculated one from the Alexandria database"}, "ground_state": {"method": "r²SCAN+rVV10", "program": "dft", "energy_above_hull_meV_per_atom": 37, "magnetic_order": "none"}, "notes_on_the_results": {"notes": ["By Löwdin's projections, B's p orbital along the axis of Vzz holds 0.88 electrons, and the two across it 0.97 each on average. These counts move charge from anions to cations, so they compare only between sites with like neighbours, and to about 0.03 electron. In our tests an imbalance of under 0.2 electron followed the gradient poorly.", "At Y1, Y2 and Te, a coarser mesh of k-points may change the gradient by up to a quarter, or by 0.04 × 10²¹ V/m² where it is small."]}, "run_times": {"this_property": ["r²SCAN+rVV10 single point with electric field gradients, 2 runs (10 atoms): 22 s (768 k-points) and 37 s (1,440 k-points) on 16 vCPUs (AMD EPYC).", "r²SCAN+rVV10 single point (10 atoms, 320 k-points): 19 s on 16 vCPUs (AMD EPYC).", "Together these used 21 vCPU-minutes."]}}